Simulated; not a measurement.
{"formula": "CsK2PdF5", "space_group": "P4/mbm", "property": "large polarons", "method": {"name": "r²SCAN, by Fröhlich's model and Feynman's solution of it, from the band masses, the Born charges and the vibrations at Γ", "program": "dft", "known_error": "In our tests on six simple semiconductors and halides, the electrons' coupling lay within 20% of the value that follows from measurements in five (listed by Devreese, arXiv:cond-mat/0004497) and was half of it in CuCl (whose measured phonon we took from memory), and holes, edges of d or f bands and compounds of Pb, Bi or Po weren't tested."}, "notes": ["Masses are in electron masses, at the polar phonons' energy from each band edge, and α is the Fröhlich coupling. The model leaves out short-range forces, which can trap a carrier whatever its α.", "The remaining notes are on the crystal's structure and ground state.", "In our tests on compounds of Rh, Ir, Pd, Pt or Au with oxygen or a halogen, the gap in r²SCAN was typically 30 to 50% narrower than HSE06's, which may itself be too wide."], "structure": {"cell": {"a": 7.317, "c": 6.211}, "sites": [["Cs", "2a", 0, 0, 0], ["K", "4h", 0.1753, 0.6753, 0.5], ["Pd", "2d", 0, 0.5, 0], ["F", "2b", 0, 0, 0.5], ["F", "8k", 0.3681, 0.8681, 0.2269]], "relaxed_in": "r²SCAN", "starting_structure": "a calculated one from the Materials Project"}, "values": {"electron_frohlich_coupling": 30.4, "electron_polaron_binding_meV": null, "electron_polaron_mass_m_e": null, "hole_frohlich_coupling": null, "hole_polaron_binding_meV": null, "hole_polaron_mass_m_e": null, "mean_longitudinal_polar_phonon_meV": 28}, "ground_state": {"method": "r²SCAN", "program": "dft", "energy_above_hull_meV_per_atom": 0, "magnetic_order": "none"}, "notes_on_the_results": {"notes": ["ε∞ is 2.37 and ε₀ is 6.44, and 1/ε∞ − 1/ε₀, as a mean over directions, is 0.265. The longitudinal polar modes that screen most lie between 14 and 70 meV. One mean stands for them only roughly.", "Electrons, at R: the conductivity mass is 15, and α uses ⟨√m⟩² = 27, over 2 bands. Summed over the polar modes, α is 30.43, and with a mean phonon of 28 meV the length √(ħ/2mω) is 2.2 Å. The polaron is bound by 2880 meV, and its mass is 2300000. With the band's anisotropy, the coupling is taken to add to the polaron's mass as α = 52.63 would in a round band. The bands' mixing, which is left out, would make the polaron heavier. By direction and band, the masses run from about 5.5 to 140 or more, so one mass stands for them only roughly. The polaron's binding and mass count as no value, since so strongly coupled a carrier may well trap itself and hop, which a large polaron's model doesn't describe.", "Holes, at A: the conductivity mass is 9.4, and α uses ⟨√m⟩² = 11, over 2 bands. Summed over the polar modes, α is 19.54, and with a mean phonon of 28 meV the length √(ħ/2mω) is 3.5 Å. The polaron is bound by 1230 meV, and its mass is 39000. With the band's anisotropy, the coupling is taken to add to the polaron's mass as α = 21.98 would in a round band. The bands' mixing, which is left out, would make the polaron heavier. By direction and band, the masses run from about 3.6 to 40 or more, so one mass stands for them only roughly. The polaron's binding and mass are unsure, since so strongly coupled a carrier may well trap itself and hop, which a large polaron's model doesn't describe. None of these numbers for the holes counts as a value, since in r²SCAN another valley at Z, or a flat stretch of the band, lies within 0.05 eV of their edge, and the model leaves that out."]}, "run_times": {"this_property": ["r²SCAN DFPT Γ-point phonons, permittivity and Born charges with their ground state (18 atoms, 48 k-points, further k-points of its own for the field's response): 53 s on 16 vCPUs (AMD EPYC).", "r²SCAN single point with band energies, 2 runs (18 atoms, 36 k-points): 9 s (bands at 56 k-points) and 11 s (bands at 49 k-points) on 16 vCPUs (AMD EPYC).", "r²SCAN single point with band energies, 3 runs (18 atoms, 36 k-points): from 11 s (bands at 6 k-points) to 15 s (bands at 16 k-points) on 4 vCPUs (AMD EPYC), summing to 38 s.", "Together these used 22 vCPU-minutes."]}}